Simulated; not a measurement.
{"formula": "AgScS2", "space_group": "R3m", "property": "effective masses", "method": {"name": "r²SCAN without spin–orbit coupling or phonons, as the bare bands' conductivity masses, averaged over each edge's carriers at 300 K", "program": "The DFT code and BoltzTraP2 26.3.1", "known_error": "In our tests against HSE06 with spin–orbit coupling, r²SCAN's mean masses were 8% off for the electrons of 12 semiconductors and 13% off for the holes of nine, which were mostly too light."}, "notes": ["A carrier's mass is the harmonic mean over directions.", "The distance to the next band is the least at one k-point, among the states within 0.1 eV of the edge.", "Spin–orbit coupling splits a degenerate valence top, and can make the holes' density-of-states mass lighter.", "Coordinates of k are in the reciprocal axes of the conventional cell.", "The remaining notes are on the crystal's structure and ground state.", "r²SCAN puts Cu's and Ag's filled d levels too high, so such a compound's gap is typically 0.6 to 1.1 eV too narrow, and can close."], "structure": {"cell": {"a": 3.743, "c": 20.631}, "sites": [["Ag", "3a", 0, 0, 0], ["Sc", "3a", 0, 0, 0.1506], ["S", "3a", 0, 0, 0.4106], ["S", "3a", 0, 0, 0.8825]], "relaxed_in": "r²SCAN", "starting_structure": "a calculated one from the Materials Project"}, "values": {"electron_mass_mₑ": 0.75, "electron_masses_by_direction_mₑ": {"in the ab plane": 0.65, "along c": 1.1}, "electron_density_of_states_mass_mₑ": 2.4, "effective_density_of_conduction_states_at_300_K_per_cm3": 9.4e+19, "conduction_bottom_at": "zone-boundary point k = (0, 0.5, 1)", "distance_to_the_next_conduction_band_eV": 1.63, "hole_mass_mₑ": 0.65, "hole_masses_by_direction_mₑ": {"in the ab plane": 0.58, "along c": 0.9}, "hole_density_of_states_mass_mₑ": 1.1, "effective_density_of_valence_states_at_300_K_per_cm3": 2.8e+19, "valence_top_at": "Γ", "distance_to_the_next_valence_band_eV": 0.0}, "ground_state": {"method": "r²SCAN", "program": "dft", "energy_above_hull_meV_per_atom": 0, "magnetic_order": "none"}, "notes_on_the_results": {"notes": ["Two bands meet at the valence top, to within 5 meV."]}, "run_times": {"this_property": ["r²SCAN single point with band energies, 6 runs (4 atoms, 108 k-points): from 6 s (bands at 80 k-points) to 12 s (bands at 320 k-points) on 4 vCPUs, summing to 55 s.", "BoltzTraP2, band interpolation and Boltzmann transport (4 atoms, 3 bands, 635 irreducible k-points): 42 s on 4 vCPUs (AMD EPYC).", "Together these used 6.5 vCPU-minutes."]}}